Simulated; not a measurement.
{"formula": "Y3NiB7", "space_group": "Cmcm", "property": "electric field gradients and quadrupole couplings", "method": {"name": "r²SCAN", "program": "our DFT code", "known_error": "In our tests on 74 crystals, 83 quadrupole couplings of various elements lay typically 10% from the measured ones, and within 25% four times in five, though small ones can be far off."}, "notes": ["The gradients are for atoms at rest. Vzz is the tensor's principal value of largest size. A coupling is the size of eQVzz/h, for the isotope's tabulated quadrupole moment Q (Stone, IAEA, INDC(NDS)-0833, 2021). A site's number counts its element's sites in the structure's order.", "The gradient at Ni is less sure than the known error says. In our repeats of gradients over 0.3 × 10²¹ V/m² that passed our other checks, our DFT code's and VASP's sizes differed by over a quarter at 17 of 48 sites of Ni and 12 of 44 of Ir, against 4% of all others."], "caution": "Some of these results are doubtful; see the notes after them.", "structure": {"cell": {"a": 3.428, "b": 15.779, "c": 9.353}, "sites": [["Y", "4c", 0, 0.2432, 0.25], ["Y", "8f", 0, 0.1058, 0.5619], ["Ni", "4c", 0, 0.0553, 0.25], ["B", "4c", 0, 0.4634, 0.25], ["B", "8f", 0, 0.2729, 0.5327], ["B", "8f", 0, 0.3708, 0.6518], ["B", "8f", 0, 0.479, 0.5934]], "relaxed_in": "r²SCAN", "starting_structure": "a calculated one from the Alexandria database"}, "values": {"sites": {"Y1": {"Vzz_1e21_V_per_m2": 8.52, "asymmetry": 0.15}, "Y2": {"Vzz_1e21_V_per_m2": 3.86, "asymmetry": 0.71}, "Ni": {"Vzz_1e21_V_per_m2": -2.25, "asymmetry": 0.49, "isotope": "61Ni", "quadrupole_coupling_size_MHz": 8.81, "highest_NQR_line_MHz": 4.58}, "B1": {"Vzz_1e21_V_per_m2": -1.62, "asymmetry": 0.51, "Vzz_axis": "along c", "isotope": "11B", "quadrupole_coupling_size_MHz": 1.59, "highest_NQR_line_MHz": 0.827}, "B2": {"Vzz_1e21_V_per_m2": -0.32, "asymmetry": 0.73, "Vzz_axis": "at 82° to its shortest bond (to B)", "isotope": "11B", "quadrupole_coupling_size_MHz": 0.31, "highest_NQR_line_MHz": 0.168}, "B3": {"Vzz_1e21_V_per_m2": 0.94, "asymmetry": 0.91, "Vzz_axis": "along a", "isotope": "11B", "quadrupole_coupling_size_MHz": 0.918, "highest_NQR_line_MHz": 0.518}, "B4": {"Vzz_1e21_V_per_m2": 1.12, "asymmetry": 0.69, "Vzz_axis": "along a", "isotope": "11B", "quadrupole_coupling_size_MHz": 1.1, "highest_NQR_line_MHz": 0.594}}}, "ground_state": {"method": "r²SCAN", "program": "our DFT code", "energy_above_hull_meV_per_atom": 95, "magnetic_order": "none"}, "notes_on_the_results": {"notes": ["By Löwdin's projections, B1's p orbital along the axis of Vzz holds 0.94 electrons, and the two across it 0.85 each on average; B3's p orbital along the axis of Vzz holds 0.83 electrons, and the two across it 0.86 each on average; B4's p orbital along the axis of Vzz holds 0.83 electrons, and the two across it 0.88 each on average. These counts move charge from anions to cations, so they compare only between sites with like neighbours, and to about 0.03 electron. In our tests an imbalance of under 0.2 electron followed the gradient poorly.", "At Y1, Y2 and Ni, a coarser mesh of k-points may change the gradient by up to a quarter, or by 0.04 × 10²¹ V/m² where it is small.", "Where the asymmetry is near 1, Vzz's sign and axis say little."]}, "run_times": {"this_property": ["Our DFT code, r²SCAN single point with electric field gradients, 2 runs (22 atoms): 15 s (432 k-points) and 17 s (800 k-points) on 16 vCPUs.", "Our DFT code, r²SCAN single point (22 atoms, 432 k-points): 26 s on 16 vCPUs (Intel Xeon).", "Together these used 15 vCPU-minutes."]}}